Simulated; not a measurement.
{"formula": "Zn3O(SO4)2", "space_group": "Cmcm", "property": "electronic permittivity and Born charges", "method": {"name": "HSE06 perturbation theory, with the ions held, on the structure from r²SCAN", "program": "dft", "known_error": "In our tests of HSE06 on 19 crystals without moments, the electronic permittivity was typically 2% from the measured one, and at worst 35% too low."}, "notes": ["Those differ slightly, which adds to the error of any difference between the runs, and can by itself fail a check.", "The indices and the reflectance, at normal incidence, hold well below the gap and above the vibrations, and the polarisability is by Clausius and Mossotti's relation. A single permittivity is a mean over directions, and the single index and the reflectance follow from the mean electronic permittivity. The principal indices are listed lowest first, and the birefringence is their spread.", "Tensors have x along a and y in the plane of a and b, and a Born tensor is that of the atom at its site's listed position, with a row for each direction of the field. An element's sites are numbered in the structure's order.", "The remaining notes are on the crystal's structure and ground state.", "The gap in r²SCAN is typically 20 to 30% too narrow, by our tests."], "caution": "Some of these results are doubtful; see the notes after them.", "structure": {"cell": {"a": 14.119, "b": 7.375, "c": 6.653}, "sites": [["Zn", "4a", 0, 0, 0], ["Zn", "8g", 0.121, 0.2591, 0.25], ["S", "8g", 0.1463, 0.6956, 0.25], ["O", "4c", 0, 0.1257, 0.25], ["O", "8g", 0.0996, 0.5176, 0.25], ["O", "8g", 0.2492, 0.6677, 0.25], ["O", "16h", 0.1158, 0.2001, 0.5702]], "relaxed_in": "r²SCAN", "starting_structure": "a calculated one from the Materials Cloud three-dimensional crystals database, as copied in the data set Massive Atomic Diversity"}, "values": {"electronic_permittivity": 2.69, "refractive_index": 1.64, "principal_refractive_indices": [1.633, 1.636, 1.651], "birefringence": 0.019, "reflectance_below_the_gap": 0.059, "electronic_polarisability_Å3_per_formula_unit": 14.9, "electronic_permittivity_tensor": [[2.68, 0, 0], [0, 2.67, 0], [0, 0, 2.73]], "born_charges_e": [{"site": "Zn1", "mean": 2.33, "tensor": [[2.22, 0, 0], [0, 2.46, 0.14], [0, -0.16, 2.31]]}, {"site": "Zn2", "mean": 2.4, "tensor": [[2.45, 0.1, 0], [0.07, 2.22, 0], [0, 0, 2.52]]}, {"site": "S", "mean": 3.78, "tensor": [[3.7, -0.42, 0], [0.42, 3.76, 0], [0, 0, 3.87]]}, {"site": "O1", "mean": -1.82, "tensor": [[-1.92, 0, 0], [0, -1.64, 0], [0, 0, -1.92]]}, {"site": "O2", "mean": -1.52, "tensor": [[-1.07, -0.31, 0], [-0.53, -2.6, 0], [0, 0, -0.9]]}, {"site": "O3", "mean": -1.54, "tensor": [[-2.75, 0.09, 0], [-0.15, -0.93, 0], [0, 0, -0.95]]}, {"site": "O4", "mean": -1.68, "tensor": [[-1.24, -0.49, -0.41], [-0.37, -1.44, -0.52], [-0.44, -0.59, -2.37]]}]}, "ground_state": {"method": "r²SCAN", "program": "dft", "energy_above_hull_meV_per_atom": 7, "magnetic_order": "none"}, "notes_on_the_results": {"notes": ["The field's k-mesh was a little too coarse. So HSE06's response is corrected by two thirds of the change that r²SCAN shows from that mesh to a converged one, since HSE06's electronic permittivity changed by about that share in our tests. Uncorrected, the mean electronic permittivity is 2.68.", "The structure's stability wasn't tested in HSE06. In r²SCAN a vibration at Γ is imaginary, at 39i cm⁻¹."]}, "run_times": {"this_property": ["HSE06 single point (28 atoms, 8 k-points): 17 s on 16 vCPUs (AMD EPYC).", "HSE06 DFPT permittivity and Born charges with their ground state (28 atoms, 8 k-points): 9.8 min on 16 vCPUs (AMD EPYC).", "r²SCAN DFPT permittivity and Born charges with their ground state (28 atoms, 8 k-points): 76 s on 16 vCPUs (AMD EPYC).", "r²SCAN DFPT permittivity and Born charges with their ground state (28 atoms, 36 k-points, further k-points of its own for the field's response): 22 s on 16 vCPUs (AMD EPYC).", "Together these used 3.1 vCPU-hours."]}}